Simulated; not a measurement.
{"formula": "Li5SbO5", "space_group": "C2/m", "property": "lattice thermal conductivity", "of": {"temperature_K": 300}, "method": {"name": "harmonic phonons by finite displacements in r²SCAN", "program": "Our DFT code for the forces and phonopy 4.13 for the interpolation, with our own scripts for the force constants and sums", "known_error": "In our tests of r²SCAN, 11 of 136 crystals with a measured structure had an imaginary mode, and in 7 crystals whose lowest mode was at 20i to 73i cm⁻¹, VASP's lay within 9 cm⁻¹ of it."}, "notes": ["Wavevectors q are in the reciprocal axes of the conventional cell.", "The values leave out spin–orbit coupling.", "The remaining notes are on the crystal's structure and ground state.", "The gap in r²SCAN is typically 20 to 30% too narrow, by our tests."], "structure": {"cell": {"a": 9.676, "b": 4.006, "c": 5.794, "beta": 108.88}, "sites": [["Li", "2a", 0, 0, 0], ["Li", "4i", 0.2867, 0, 0.1555], ["Li", "4i", 0.3108, 0, 0.6401], ["Sb", "2c", 0, 0, 0.5], ["O", "2d", 0, 0.5, 0.5], ["O", "4i", 0.1446, 0, 0.3264], ["O", "4i", 0.1571, 0, 0.8174]], "relaxed_in": "r²SCAN", "starting_structure": "a measured one from the Crystallography Open Database"}, "values": {"conductivity_W_per_m_K": null}, "ground_state": {"method": "r²SCAN", "program": "our DFT code", "energy_above_hull_meV_per_atom": 0, "magnetic_order": "none"}, "notes_on_the_results": {"notes": ["No conductivity was calculated, since the Boltzmann equation needs every phonon to be real.", "There are imaginary modes at 3 of the 14 wavevectors that were calculated. The lowest calculated mode is 43i cm⁻¹ at q = (0, 1/2, 1/2). It has 90% of its kinetic energy on O. O moves furthest. So the crystal would distort at 0 K, unless zero-point motion prevents it. Heat can make such a structure stable, which harmonic phonons can't show. The interpolation between the waves goes down to 55i cm⁻¹, which may be its own error."]}, "run_times": {"this_property": ["Our DFT code, r²SCAN single point, 104 runs: from 9 s (11 atoms, 128 k-points) to 26 s (22 atoms, 64 k-points) on 4 vCPUs (AMD EPYC), summing to 29 min.", "Our DFT code, r²SCAN single point, 109 runs (44 atoms, 32 k-points): 7 to 21 s each on 16 vCPUs (AMD EPYC), summing to 25 min.", "Our DFT code, r²SCAN DFPT permittivity and Born charges with their ground state (11 atoms, 100 k-points, further k-points of its own for the field's response): 10 s on 16 vCPUs (AMD EPYC).", "phonopy, phonon spectrum and thermal properties from given force constants (11 atoms): 9 s on 4 vCPUs (AMD EPYC).", "phonopy, phonon density of states from given force constants (11 atoms): 5 s on 4 vCPUs (AMD EPYC).", "Together these used 8.6 vCPU-hours."]}}